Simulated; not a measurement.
{"formula": "C6H14N4O8S2", "space_group": "Cc", "property": "relaxed structure and formation energy", "method": {"name": "r²SCAN+rVV10", "program": "dft", "known_error": "On molecular and organic crystals with hydrogen in our tests, none with a Hubbard U, it put 14 formation energies 0.1 eV per atom below their measured enthalpies, and made volumes 5% too small, on average. Its competing phases and elements may have used any of our builds. Put on one zero, their energies agreed within 0.13 meV per atom in nine of ten, but about one magnetic run in fifty ended in another state."}, "notes": ["The hull is built from a list of measured and predicted phases of these elements, in the same method. Most of those were relaxed by a learned potential and then loosely by DFT, which in a few left the potential's cell as it was.", "The formation energy leaves out zero-point energy, which matters with so much hydrogen, and in our tests those of compounds rich in N–H bonds lay 0.06 to 0.19 eV per atom below their measured enthalpies.", "The cohesive energy is relative to free atoms, and not to free molecules.", "An organic compound can lie far above the hull and still keep, since its bonds change only over high barriers.", "The groups are judged by their atoms' distances, and leave out bonds to metals.", "A label such as C1 counts that element's sites, in the structure's order.", "The formation energy is relative to graphite, H₂ molecules, O₂ molecules, N₂ molecules and orthorhombic S₈.", "Our list of phases has no other structure of this formula, so none was compared.", "In a crystal of molecules, the gap in r²SCAN+rVV10 was typically 35 to 45% narrower than by G₀W₀ in our tests."], "structure": {"cell": {"a": 9.184, "b": 17.846, "c": 7.258, "beta": 104.81}, "sites": [["C", "4a", 0, 0.0293, 0], ["C", "4a", 0.0112, 0.1609, 0.916], ["C", "4a", 0.0783, 0.0918, 0.9582], ["C", "4a", 0.2828, 0.3898, 0.4643], ["C", "4a", 0.3501, 0.4594, 0.5046], ["C", "4a", 0.3618, 0.3295, 0.4177], ["H", "4a", -0.0028, 0.0822, 0.536], ["H", "4a", 0.0734, 0.2073, 0.8765], ["H", "4a", 0.0556, 0.37, 0.3367], ["H", "4a", 0.0894, 0.4319, 0.5188], ["H", "4a", 0.1167, 0.3398, 0.5662], ["H", "4a", 0.152, 0.0517, 0.4758], ["H", "4a", 0.1831, 0.2507, 0.3619], ["H", "4a", 0.2071, 0.3647, 0.9365], ["H", "4a", 0.2547, 0.0424, 0.8709], ["H", "4a", 0.2861, 0.133, 0.9483], ["H", "4a", 0.292, 0.0649, 0.1045], ["H", "4a", 0.285, 0.5054, 0.5391], ["H", "4a", 0.318, 0.2375, 0.2445], ["H", "4a", 0.3489, 0.2167, 0.4778], ["O", "4a", 0.005, 0.2074, 0.3478], ["O", "4a", 0.0357, 0.4828, 0.0905], ["O", "4a", 0.0588, 0.3871, 0.8571], ["O", "4a", 0.2368, 0.2622, 0.7273], ["O", "4a", 0.3162, 0.0622, 0.3516], ["O", "4a", 0.322, 0.3495, 0.989], ["O", "4a", 0.3776, 0.2169, 0.0355], ["O", "4a", 0.4434, 0.142, 0.6143], ["N", "4a", 0.0698, 0.0389, 0.542], ["N", "4a", 0.1268, 0.3817, 0.4721], ["N", "4a", 0.237, 0.0821, 0.9663], ["N", "4a", 0.2973, 0.2553, 0.3721], ["S", "4a", 0.3623, 0.2772, 0.8915], ["S", "4a", 0.4651, 0.0824, 0.4792]], "relaxed_in": "r²SCAN+rVV10", "before_relaxation": {"source": "a measured one from the Crystallography Open Database", "space_group": "Cc", "cell": {"a": 9.229, "b": 17.941, "c": 7.331, "beta": 104.82}, "sites": [["C", "4a", 0, 0.0301, 0], ["C", "4a", 0.0108, 0.1614, 0.9182], ["C", "4a", 0.0773, 0.0924, 0.9581], ["C", "4a", 0.2853, 0.3897, 0.4697], ["C", "4a", 0.352, 0.4584, 0.5078], ["C", "4a", 0.3628, 0.3292, 0.4228], ["H", "4a", 0.004, 0.0746, 0.5222], ["H", "4a", 0.0661, 0.2021, 0.8878], ["H", "4a", 0.0715, 0.3676, 0.3635], ["H", "4a", 0.0957, 0.4239, 0.5171], ["H", "4a", 0.1247, 0.3438, 0.5636], ["H", "4a", 0.13, 0.0471, 0.4669], ["H", "4a", 0.1984, 0.2567, 0.3738], ["H", "4a", 0.2326, 0.3581, 0.9497], ["H", "4a", 0.2402, 0.0536, 0.8579], ["H", "4a", 0.2753, 0.1283, 0.9457], ["H", "4a", 0.2851, 0.0611, 0.0667], ["H", "4a", 0.2965, 0.4988, 0.54], ["H", "4a", 0.31, 0.2401, 0.2648], ["H", "4a", 0.3447, 0.2224, 0.4695], ["O", "4a", 0.0054, 0.2102, 0.3569], ["O", "4a", 0.0305, 0.484, 0.0858], ["O", "4a", 0.0668, 0.391, 0.8618], ["O", "4a", 0.2398, 0.2616, 0.7354], ["O", "4a", 0.321, 0.067, 0.3503], ["O", "4a", 0.3239, 0.3482, 0.9932], ["O", "4a", 0.3756, 0.2166, 0.0413], ["O", "4a", 0.4551, 0.1415, 0.6145], ["N", "4a", 0.0702, 0.0387, 0.5401], ["N", "4a", 0.1295, 0.3803, 0.4794], ["N", "4a", 0.2343, 0.0829, 0.957], ["N", "4a", 0.2979, 0.2551, 0.3786], ["S", "4a", 0.3629, 0.2772, 0.9003], ["S", "4a", 0.4672, 0.082, 0.4808]]}}, "values": {"formation_energy_eV_per_atom": -0.657, "energy_above_hull_meV_per_atom": 116, "cohesive_energy_eV_per_atom": 4.39, "band_gap_eV": 3.81, "gap_is_direct": true, "least_direct_gap_eV": 3.81, "density_g_per_cm3": 1.93, "volume_Å3_per_atom": 8.46, "magnetic_order": "none", "covalent_groups_of_non_metals_per_formula_unit": {"C6H13N4": 1, "HSO4": 1, "SO4": 1}, "dimensions_of_bonding": 0, "is_polar": true, "nearest_neighbours_Å": {"H–N": 1.01, "H–O": 1.06, "C–H": 1.08, "C–N": 1.37, "O–S": 1.45}, "neighbours": {"C1, C3, C4 and C6": "1 N at 1.37 to 1.46 Å and 2 C at 1.38 to 1.40 Å", "C2 and C5": "1 H at 1.08 to 1.09 Å and 2 C at 1.38 to 1.40 Å (C–C–C 120 to 121°)", "H1, H5, H6, H7, H9, H10, H11, H13 and H14": "1 N at 1.01 to 1.05 Å, facing 1 O at 1.75 to 1.98 Å (N–H···O 141 to 173°)", "H2 and H12": "1 C at 1.08 to 1.09 Å", "H3 and H4": "1 N at 1.05 Å, facing 1 O at 1.69 to 1.72 Å (N–H···O 176 to 177°)", "H8": "2 O at 1.06 and 1.39 Å (176° apart)", "O1, O2, O4, O5, O7 and O8": "1 S at 1.45 to 1.49 Å", "O3": "1 H at 1.39 Å and 1 S at 1.49 Å", "O6": "1 H at 1.06 Å and 1 S at 1.56 Å", "N1": "2 H at 1.01 and 1.02 Å (112° apart) and 1 C at 1.37 Å", "N2, N3 and N4": "3 H at 1.03 to 1.05 Å and 1 C at 1.45 to 1.46 Å", "S1 and S2": "4 O at 1.45 to 1.56 Å"}, "lowest_mixture_of_other_formulas": [{"formula": "(NH4)2SO4", "space_group": "Pna2_1", "share_of_atoms": 0.441, "formation_energy_eV_per_atom": -0.92, "structure_is_from": "the Materials Project"}, {"formula": "NH4HCO3", "space_group": "Pccn", "share_of_atoms": 0.294, "formation_energy_eV_per_atom": -0.965, "structure_is_from": "the Materials Project"}, {"formula": "C3H3O3N3", "space_group": "C2/c", "share_of_atoms": 0.118, "formation_energy_eV_per_atom": -0.711, "structure_is_from": "the Materials Project"}, {"formula": "C", "share_of_atoms": 0.118}, {"formula": "S", "share_of_atoms": 0.029}], "energy_above_that_mixture_meV_per_atom": 116}, "measured": ["Measured at 150 K: a = 9.229 Å, b = 17.941 Å, c = 7.331 Å and β = 104.82° (Crystal Growth and Design, 2023; COD 4519476). The relaxed volume is 2.0% smaller. In the measured cell, the relaxed fractional coordinates put every atom but H within 0.11 Å of its measured place, and every H within 0.30 Å. A measured place of H is often rough, above all where it was found with X-rays, which hardly see H and put it too near the atom that it is bonded to.", "Measured: volume 8.63 Å³/atom (150 K, diffraction)."], "notes_on_the_results": {"notes": ["DFT reaches this structure both by itself and after a learned potential has taken the relaxation's first steps. No distortion of lower symmetry was looked for, except any that an order of spins or orbitals brings, so the crystal may be unstable against one.", "The strongest bonds, judged by their lengths, form separate C₆H₁₃N₄ and HS₂O₈ groups, and the shortest contact between those is H–O at 1.69 Å. Between atoms other than H it is O–N at 2.72 Å.", "No moments survive from a start with parallel spins.", "The band gap is direct, at the zone-boundary point k = (0, 1, 0). Here k is in the reciprocal axes of the conventional cell."]}, "run_times": {"relaxation_and_ground_state": ["The learned potential PET-MAD, first guess at the structure, which DFT may not use (68 atoms): 59 s on 4 vCPUs (AMD EPYC).", "r²SCAN+rVV10 single point, 2 runs (68 atoms, 20 k-points, spin-polarised): 28 to 35 s each on 16 vCPUs (Intel Xeon).", "r²SCAN+rVV10 relaxation, 3 runs (68 atoms): from 29 s (20 k-points, 11 steps) to 38 s (12 k-points, 10 steps) on 16 vCPUs, summing to 1.7 min.", "r²SCAN+rVV10 single point with band energies, 2 runs (68 atoms, 20 k-points): 28 s (bands at 15 k-points) and 58 s (bands at 49 k-points) on 16 vCPUs (Intel Xeon).", "Together these used 71 vCPU-minutes."]}}